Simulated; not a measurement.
{"formula": "TiFeCoAl", "space_group": "F-43m", "property": "Bader charges", "method": {"name": "r²SCAN, with Bader's analysis of the density", "program": "our DFT code", "known_error": "In our tests on over 100 crystals, our DFT code's and VASP's mean charges of an element differed by 0.01 e in the median, and by about 0.3 e at most, in perchlorates, where our DFT code's match a calculation with all the electrons."}, "notes": ["A Bader charge is not an oxidation state: in a salt it's usually smaller, and in an alloy it also counts how the atoms share the space.", "Our own script averages the atoms' charges, and gives any maximum of the density on a bond between two like atoms of a non-metal or metalloid to those atoms.", "The remaining notes are on the crystal's structure and ground state.", "In an intermetallic compound, boride, carbide or silicide of a transition metal, the gap in r²SCAN can be too wide as well as too narrow."], "structure": {"cell": {"a": 5.761}, "sites": [["Ti", "4a", 0, 0, 0], ["Fe", "4c", 0.25, 0.25, 0.25], ["Co", "4d", 0.75, 0.75, 0.75], ["Al", "4b", 0.5, 0.5, 0.5]], "relaxed_in": "r²SCAN", "starting_structure": "a calculated one from the Materials Project"}, "values": {"mean_charges_e": {"Ti": 1.37, "Fe": -1.46, "Co": -1.74, "Al": 1.83}, "mean_basin_volumes_Å3": {"Ti": 8.9, "Fe": 16.3, "Co": 16.9, "Al": 5.7}}, "ground_state": {"method": "r²SCAN", "program": "our DFT code", "energy_above_hull_meV_per_atom": 0, "magnetic_order": "none"}, "run_times": {"this_property": ["Our DFT code, r²SCAN single point with Bader charges (4 atoms, 9×9×9 k-mesh): 7 s on 4 vCPUs (AMD EPYC)."]}}